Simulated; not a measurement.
{"formula": "C10H20N4O4S", "space_group": "P-1", "property": "band gap under pressure", "method": {"name": "r²SCAN+rVV10, from cells of slightly less and more volume with the shape and atoms relaxed, at 0 K", "program": "dft", "known_error": "In our tests of r²SCAN on nine mostly stiff crystals without moments, the gap's dE/d ln V was on average 1.0 eV from the measured one and its dE/dP 7 meV per GPa, though a soft crystal's error per GPa can be many times that."}, "notes": ["The remaining notes are on the crystal's structure and ground state.", "The gap in r²SCAN+rVV10 is typically 20 to 30% too narrow, by our tests."], "caution": "Some of these results are doubtful; see the notes after them.", "values": {"gap_slope_with_pressure_meV_per_GPa": null, "gap_slope_with_log_volume_eV": null, "least_direct_gap_slope_with_log_volume_eV": null, "hydrostatic_bulk_modulus_GPa": null}, "structure": {"cell": {"a": 3.865, "b": 11.713, "c": 15.387, "alpha": 70.17, "beta": 88.13, "gamma": 91.72}, "sites": [["C", "2i", 0.0109, 0.3079, 0.5562], ["C", "2i", 0.1812, 0.3167, 0.4642], ["C", "2i", 0.217, 0.9475, 0.8947], ["C", "2i", 0.276, 0.197, 0.4537], ["C", "2i", 0.2789, 0.9739, 0.7923], ["C", "2i", 0.3244, 0.3934, 0.917], ["C", "2i", 0.3936, 0.2168, 0.3541], ["C", "2i", 0.4181, 0.6815, 0.2031], ["C", "2i", 0.4131, 0.8674, 0.7683], ["C", "2i", 0.5053, 0.1038, 0.3347], ["H", "1a", 0, 0, 0], ["H", "1g", 0, 0.5, 0.5], ["H", "2i", 0.008, 0.3653, 0.41], ["H", "2i", 0.0519, 0.1327, 0.4744], ["H", "2i", 0.0394, 0.0053, 0.7577], ["H", "2i", 0.1583, 0.7703, 0.2769], ["H", "2i", 0.1436, 0.8369, 0.1562], ["H", "2i", 0.1835, 0.257, 0.3086], ["H", "2i", 0.2043, 0.4128, 0.0407], ["H", "2i", 0.2243, 0.7903, 0.7933], ["H", "2i", 0.3019, 0.0312, 0.3589], ["H", "2i", 0.2673, 0.9325, 0.626], ["H", "2i", 0.411, 0.378, 0.4535], ["H", "2i", 0.3525, 0.1639, 0.1941], ["H", "2i", 0.357, 0.4754, 0.734], ["H", "2i", 0.4471, 0.2858, 0.0461], ["H", "2i", 0.3864, 0.5846, 0.3388], ["H", "2i", 0.478, 0.1561, 0.5013], ["H", "2i", 0.3922, 0.7145, 0.6672], ["H", "2i", 0.4353, 0.7649, 0.0645], ["H", "2i", 0.4597, 0.0531, 0.7663], ["O", "2i", 0.039, 0.7901, 0.3807], ["O", "2i", 0.0639, 0.0302, 0.9179], ["O", "2i", 0.0825, 0.59, 0.4354], ["O", "2i", 0.31, 0.852, 0.9522], ["N", "2i", 0.2281, 0.769, 0.2118], ["N", "2i", 0.3292, 0.3625, 0.0082], ["N", "2i", 0.5048, 0.5918, 0.2768], ["N", "2i", 0.4773, 0.3095, 0.8847], ["S", "2i", 0.1439, 0.5212, 0.8508]], "relaxed_in": "r²SCAN+rVV10", "starting_structure": "a measured one from the Crystallography Open Database"}, "ground_state": {"method": "r²SCAN+rVV10", "program": "dft", "energy_above_hull_meV_per_atom": 96, "band_gap_eV": 3.75, "magnetic_order": "none"}, "notes_on_the_results": {"notes": ["Under pressure the cell's shape doesn't follow smoothly, so the numbers that follow may be far off, and don't count as results. With 2% less and more volume (steps of 0.02 in ln V), and the shape and atoms relaxed, the pressure changes by +0.30 and −0.25 GPa, which is a bulk modulus of 13.7 GPa. Each 1% of volume changes a by 0.56%, b by 0.27% and c by 0.08%, and the angles too. The r²SCAN+rVV10 gap changes by −35 meV when squeezed and by +32 meV when stretched, so dE/d ln V is 1.67 eV and dE/dP is −122.4 meV per GPa. The least direct gap changes by −38 meV when squeezed and by +36 meV when stretched, so its dE/d ln V is 1.85 eV and its dE/dP is −135.2 meV per GPa.", "The remaining notes are on the crystal's structure and ground state.", "Its volume ends 6% smaller than in the measured structure from which it began. The calculation leaves out thermal and zero-point expansion."]}, "run_times": {"this_property": ["r²SCAN+rVV10 relaxation in a fixed cell, 11 runs (78 atoms, 60 k-points): from 39 s (1 step) to 3.5 min (9 steps) on 16 vCPUs (Intel Xeon), summing to 19 min.", "r²SCAN+rVV10 single point with band energies, 3 runs (78 atoms, 20 k-points): from 15 s to 40 s (both of those: bands at 33 k-points) on 16 vCPUs (Intel Xeon), summing to 78 s.", "Together these used 5.5 vCPU-hours."]}}